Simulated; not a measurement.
{"formula": "Cu2InGaS4", "space_group": "I-4", "property": "barrier to an ion's migration", "of": {"ion": "Cu", "charge": 1, "mechanism": "interstitial", "path": "the easiest that leads in all three directions"}, "method": {"name": "r²SCAN in a supercell, on paths from nudged elastic bands in the learned potential PET-MAD", "program": "The DFT code, with UPET 0.3.1 and ASE 3.30 for the paths", "known_error": "For insulators' own interstitials we have compared only four barriers with measurements, and plain r²SCAN was 0.2 to 0.4 eV too low for F in three fluorites, and 0.06 for Ag in AgBr."}, "notes": ["The barrier is the least energy, above the lowest form of one isolated interstitial, at which the hops that were found join into one network in three directions. The energy to make the interstitial, its binding to other defects, and zero-point motion are left out.", "The supercell has 64 atoms and repeats every 10.8 Å, with the crystal's lattice held. The interstitial is made by adding Cu⁺, against a uniform background charge, so no polaron goes with it.", "The potential's own figures and the hops' lengths come from structures that the learned potential PET-MAD relaxed and DFT didn't. The potential was trained on r²SCAN, and has no notion of charge.", "An element's sites are numbered in the order in which the structure lists them.", "The search follows a limited number of forms and hops, and can miss a lower path.", "Fixed settings of the search for hops, unless a run says otherwise: BFGS relaxes the defect's forms to 0.015 eV/Å or for 150 steps, whichever comes first. Each hop is first relaxed halfway along, in up to 5 of the roomiest ways past the atoms in between. Only hops that may bear on a barrier, and a few more, get a band, by one of those ways. Another way gets one only if its middle lies below that band's top, so a lower way can be missed. A band starts with 5 to 9 images between its ends, and has springs of 1 eV/Å² and the improved tangent. FIRE moves it to 0.3 eV/Å or for 25 steps, and then, with its top image climbing and looser limits for the others, to 0.04 eV/Å or for 80 steps. A band that passes a resting place is split there. A top image that hasn't settled is then moved on its own, by BFGS. A hop is given up if its ends relax to other places, if over 0.12 eV/Å is left on its top image, or if an atom jumps over 2.2 Å between images. In a larger cell BFGS relaxes each form and saddle to 0.01 eV/Å or for 110 steps, with a saddle kept from moving along its unstable mode, or along its band if none is found. It counts as lost there if its fastest atom's distance to one of its 4 nearest neighbours changes by over 0.3 Å. Any band still running 120 minutes into the search is stopped, and so is any relaxation at 180 minutes.", "Fixed settings of the denser bands in PET-MAD: up to 12 hops that still have no saddle, and may decide the easiest path or the barrier that was asked for, get such bands from two starts, and keep the lower. Those have 7 to 35 images between their ends, whatever number the run has set, and springs of 5 eV/Å². FIRE moves them whole for up to 250 steps, and only then do their top images climb, by BFGS. They are given up 220 minutes into the search, and in this potential the search's other two limits on time are 180 minutes longer than usual.", "Fixed settings of DFT's correction of a hop: it takes up to 10 quasi-Newton steps, which start from the potential's force constants and move no atom over 0.2 Å. They end once the next is predicted to change the energy by under 0.02 eV, or 0.06 after the last that is allowed, and that change is added. A saddle whose first forces reach 0.15 eV/Å (rms) is also tested by a step off it, if any step is left.", "The remaining notes are on the crystal's structure and ground state.", "r²SCAN puts Cu's and Ag's filled d levels too high, so such a compound's gap is typically 0.6 to 1.1 eV too narrow, and can close."], "caution": "Some of these results are doubtful; see the notes after them.", "values": {"barrier_in_all_three_directions_eV": 0.24, "hops_calculated_in_DFT": [{"between": "form B and form C", "atoms_move_by_Å": [2.71, 2.45], "saddle_above_the_lowest_form_eV": 0.18}, {"between": "form B and form A", "atoms_move_by_Å": [2.75, 2.71], "saddle_above_the_lowest_form_eV": 0.21}, {"between": "form B and form C", "atoms_move_by_Å": [2.71, 2.45], "saddle_above_the_lowest_form_eV": 0.21}, {"between": "form B and form C", "atoms_move_by_Å": [2.71, 2.45], "saddle_above_the_lowest_form_eV": 0.21}, {"between": "form B and form A", "length_Å": 3.87, "direction": "along ⟨201⟩", "saddle_above_the_lowest_form_eV": 0.23}, {"between": "form B and form D", "atoms_move_by_Å": [3.03, 1.25], "saddle_above_the_lowest_form_eV": 0.24}, {"between": "form B and form B", "atoms_move_by_Å": [2.69, 2.69], "saddle_above_the_lowest_form_eV": 0.24}, {"between": "form B and form C", "length_Å": 3.65, "saddle_above_the_lowest_form_eV": 0.24}, {"between": "form B and form D", "atoms_move_by_Å": [2.81, 1.16], "saddle_above_the_lowest_form_eV": 0.24}, {"between": "form B and form C", "atoms_move_by_Å": [2.69, 1.94], "saddle_above_the_lowest_form_eV": 0.24}, {"between": "form C and form C", "atoms_move_by_Å": [2.45, 2.45], "saddle_above_the_lowest_form_eV": 0.24}, {"between": "form B and form C", "atoms_move_by_Å": [2.69, 1.94], "saddle_above_the_lowest_form_eV": 0.25}, {"between": "form C and form C", "length_Å": 2.81, "saddle_above_the_lowest_form_eV": 0.26}, {"between": "form A and form C", "length_Å": 3.56, "saddle_above_the_lowest_form_eV": 0.26}, {"between": "form A and form C", "atoms_move_by_Å": [2.71, 1.94], "saddle_above_the_lowest_form_eV": 0.26}, {"between": "form A and form A", "atoms_move_in_step": false, "atoms_move_by_Å": [2.71, 2.71], "saddle_above_the_lowest_form_eV": 0.26}, {"between": "form B and form B", "atoms_move_by_Å": [2.71, 2.71], "saddle_above_the_lowest_form_eV": 0.32}, {"between": "form B and form B", "length_Å": 3.83, "direction": "along ⟨110⟩", "saddle_above_the_lowest_form_eV": 0.32}], "energy_above_the_lowest_form_eV": {"form B": 0.0, "form A": 0.01, "form C": 0.02, "form D": 0.02}, "neighbours_of_the_ion_that_moves_farthest": {"at_the_limiting_saddle": "2 S at 2.18 to 2.23 Å and 1 In at 2.82 Å", "nearest_other_atom_there": "Cu at 2.37 Å", "nearest_S_there_had_they_not_moved": "2.03 to 2.07 Å"}, "by_the_learned_potential_alone": {"barrier_in_all_three_directions_without_size_correction_eV": 0.23, "energies_along_the_limiting_hop_without_size_correction_eV": [0.03, 0.17, 0.22, 0.23, 0.18, 0.16, 0.08], "limiting_hop_bows_by_Å": 0.5}}, "structure": {"cell": {"a": 5.416, "c": 10.839}, "sites": [["Cu", "2a", 0, 0, 0], ["Cu", "2c", 0, 0.5, 0.25], ["In", "2b", 0, 0, 0.5], ["Ga", "2d", 0, 0.5, 0.75], ["S", "8g", 0.2342, 0.2363, 0.8685]], "relaxed_in": "r²SCAN", "starting_structure": "a calculated one from the Open Quantum Materials Database"}, "ground_state": {"method": "r²SCAN", "program": "dft", "energy_above_hull_meV_per_atom": 4, "magnetic_order": "none"}, "notes_on_the_results": {"notes": ["As the potential relaxes it in this supercell, without DFT, the interstitial can rest in several forms. Form A is at (0.00, 0.00, 0.25), with 4 S at 2.35 to 2.39 Å, 1 In at 2.83 Å, 2 Ga at 2.84 Å and 3 Cu at 2.65 to 2.70 Å. Form B, which is 0.03 eV higher, is at (0.00, 0.50, 0.00), with 4 S at 2.40 to 2.43 Å, 1 Ga at 2.82 Å, 2 In at 2.90 Å and 3 Cu at 2.60 to 2.65 Å. Form C, which is 0.04 eV higher, is at (0.34, 0.56, 0.29), with 3 S at 2.16 to 2.51 Å, 1 Ga at 2.73 Å and 2 Cu at 2.45 to 2.54 Å. Form D, which is 0.08 eV higher, is a pair of Cu atoms 2.40 Å apart, in place of one on a site of Cu2.", "The potential's figures are counted from its own lowest form, which it puts 0.03 eV below the one that is lowest in r²SCAN.", "For the lowest interstitial, 2 of the other forms and 5 of the other saddles, DFT's energy is that of a structure which the potential relaxed and DFT didn't, since DFT's forces on it were already small. The path also needs 2 other kinds of hop, with lower saddles, which this calculation left to the potential.", "The barrier isn't corrected for the strain between the defect and its periodic copies, which is often worth 0.1 eV. The potential's correction, from a cell of 320 atoms (20.3 Å), wasn't applied, since not every form and saddle could be followed into that cell.", "On the potential's interstitial and saddle, r²SCAN found forces of 0.04 eV/Å (rms). Relaxing the saddle in r²SCAN moved atoms by up to 0.11 Å. That took 1 step for the saddle.", "Of 40 candidate hops, the potential has a finished band for 33. The search dropped 2 of the 40 beforehand, for lying over about 5 eV halfway or for sliding to another resting place. With no correction for the cell's size, it has the limiting hop's top at 0.23 eV. The lowest hops that this calculation left to the potential are one from form A to form C, of 1.02 Å, with its top at 0.09 eV; one from form C to form D, of 1.16 Å, at 0.09 eV; one from form B to form B, in which 2 atoms move together, by 2.71 and 2.71 Å, at 0.24 eV. Those with no finished band include one from form C to form D, in which 3 atoms move, by 2.94, 2.45 and 1.16 Å, whose roughly relaxed middle lies at 0.24 eV.", "The easiest path, which crosses the crystal along a, or along a like direction in a separate row, takes 0.08 eV with a size correction, by a calculation that rests partly on structures which only the potential relaxed.", "In the supercell the potential has 0.09 eV for the saddle that limits its own easiest path, and on the same structures, with no atom moved, a second potential, PET-OMat, has 0.07 eV."]}, "run_times": {"this_property": ["The learned potential PET-MAD, relaxations and nudged elastic bands for an interstitial's hops, then single points of the smaller cell in PET-OMat (65 atoms, at least 33 paths, minima and saddles relaxed again with 321 atoms): 39 min on 16 vCPUs (AMD EPYC).", "The learned potential PET-MAD, finite-difference Hessian to precondition DFT's steps, 22 runs (65 atoms): 35 to 93 s each on 4 vCPUs, summing to 18 min.", "r²SCAN single point, 36 runs (65 atoms, 9 k-points, charged cell): 18 to 29 s each on 16 vCPUs (AMD EPYC), summing to 15 min.", "Together these used 16 vCPU-hours."]}}